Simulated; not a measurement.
{"formula": "MgZnSeS", "space_group": "P3m1", "property": "point defect", "of": {"defect": "Se on S's site"}, "method": {"name": "r²SCAN supercell at one k-point, searched from several starting structures in PBEsol, corrected for its size, and set against HSE06's band edges", "program": "VASP 6.6.1, with our DFT code for the band edges and the permittivity, and pydefect 0.10.1 for the correction", "known_error": "This sort of defect wasn't checked systematically, but donors' levels deeper than 0.1 eV were 0.4 eV from measured ones on average, and anion vacancies' 0.6 eV, and localised holes were up to 0.8 eV too deep; formation energies were 0.5 eV off for Schottky and Frenkel pairs, nearly all in halides, and a like calculation of neutral oxygen vacancies was 0.8 eV off."}, "notes": ["Charges from +2 to −2 were calculated, in a supercell of 48 atoms whose images lie 10.4 Å apart. There, at one mean-value k-point, away from Γ, VASP relaxed 17 defect structures with PBEsol, and then, with r²SCAN, the best at each charge that the defect held. A relaxation stops, often at its first step in the second functional, once it is predicted to gain under 4 meV more in the first or 8 meV in the second, and that gain is counted. One that runs out of steps may have up to 50 meV left. The size correction (after Kumagai and Oba) uses a static permittivity of 7.8 to 8.2 by axis.", "The remaining notes are on the crystal's structure and ground state.", "The gap in r²SCAN is typically 20 to 30% too narrow, by our tests."], "caution": "Some of these results are doubtful; see the notes after them.", "values": {"host_band_gap_eV": 2.86, "stable_charges": [1, 0], "transition_levels": [{"charges": "+1/0", "above_valence_band_eV": 0.01, "below_conduction_band_eV": 2.85}], "formation_energy_with_fermi_level_at_valence_band_top_eV": {"+2": -0.07, "+1": -0.27, "0": -0.26}, "formation_energy_with_fermi_level_in_mid_gap_eV": -0.26, "growth_for_these_energies": {"favours_the_defect": "most", "chemical_potentials_from_elements_at_0_K_eV": {"Se": -0.03, "S": -0.44}, "in_equilibrium_with": ["the phases into which the crystal would decompose, in its place", "solid MgS from the Materials Project", "solid MgSe from the Materials Project"]}, "opposite_growth": {"chemical_potentials_from_elements_at_0_K_eV": {"Se": 0.0, "S": -0.26}, "in_equilibrium_with": ["the phases into which the crystal would decompose, in its place", "solid ZnSe from the Materials Project", "solid ZnS from the Materials Project"], "adds_to_formation_energy_eV": 0.15}, "unpaired_electrons": {"+1": 1, "0": 0}}, "structure": {"cell": {"a": 3.995, "c": 6.586}, "sites": [["Mg", "1a", 0, 0, 0], ["Zn", "1b", "1/3", "2/3", 0.4793], ["Se", "1b", "1/3", "2/3", 0.8512], ["S", "1a", 0, 0, 0.3727]], "relaxed_in": "r²SCAN", "starting_structure": "a calculated one from the Open Quantum Materials Database"}, "ground_state": {"method": "r²SCAN", "program": "our DFT code", "energy_above_hull_meV_per_atom": 86, "magnetic_order": "none"}, "notes_on_the_results": {"notes": ["Its formation energy is below zero at every Fermi level, so either the crystal takes up this defect in bulk, or a competing phase that would limit it isn't listed.", "Aligned by the mean electrostatic potential, HSE06's valence-band top lies 0.37 eV below r²SCAN's, and its conduction-band bottom 0.18 eV above r²SCAN's, whose gap is 2.31 eV with the supercell's settings. Unless it is said below, a deep level stays put while those edges move, so its depth changes by that edge's shift.", "At the level (+1/0) the hole is localised on a single Se (one with 3 Mg and 1 Zn neighbours), though it is at the point of spreading. Its energy is taken from the orbital that it empties, in the distorted cell with that orbital filled, since r²SCAN would spread it out, and moves with the valence-band top from r²SCAN to HSE06. In our tests holes that spread this far over their neighbours came out 0.2 to 0.3 eV too deep in a cell of the usual size.", "At a charge of 0, it has 3 Zn at 2.50 Å and 1 Mg at 2.55 Å, where S had 3 Zn at 2.41 Å and 1 Mg at 2.45 Å. At a charge of +1 the defect has the localised hole. 42% of its orbital is on one Se, with 34% in all on four more Se nearby. The first Se's bond to Zn, of 2.45 Å, lengthens by 0.06 Å, and its 3 bonds to Mg, of 2.50 Å, lengthen by between 0.08 and 0.24 Å.", "At a charge of +2 it or the atoms near it can rearrange, but the best such structure that was found misses being stable by 0.21 eV where it comes nearest: it has 1 S at 2.29 Å, 2 Zn at 2.56 to 2.60 Å and 1 Mg at 2.64 Å, where S had 3 Zn at 2.41 Å and 1 Mg at 2.45 Å (of which 1 Zn is now 3.99 Å away), and lies 0.9 Å off the site, and one S atom has moved 1.0 Å towards the defect's site.", "These energies put the crystal 86 meV per atom above its competing phases of other formulas, so it is taken as level with them, which narrows the chemical potentials' range or fixes them.", "These further numbers aren't settled. The distortion that traps the hole costs 0.53 eV, so that its light would peak at 2.31 eV.", "With the Fermi level less than 0.27 eV above the valence-band top its energy is below zero, so it would form until it had pushed the Fermi level back. No growth is in equilibrium with so unstable a crystal. Its own atoms' chemical potentials are on average 0.09 eV higher than those that are used, and one element's may be many times that, which would shift the formation energies, but not the levels.", "At a charge of +1 the hole is no deeper than so loose a carrier can come out too deep, so it may not be localised at all. The level (+1/0) lies so near the valence-band top that the charge +1 may not be stable. An electron that might trap itself beside it wasn't sought. Only the nearest neighbours are listed, so longer bonds may be left out. HSE06 often makes so wide a gap too narrow, by a few tenths of an eV or, in the widest, by over 2 eV, so levels may lie further from one edge or both than is given, and one just inside the true gap may be missed. The edges' error also passes into the formation energies of charged states, and of those with a shallow or localised carrier."]}, "run_times": {"this_property": ["Our DFT code, r²SCAN single point (4 atoms, 144 k-points): 6 s on 4 vCPUs (AMD EPYC).", "Our DFT code, HSE06 single point (4 atoms, 144 k-points): 11 s on 16 vCPUs (AMD EPYC).", "Our DFT code, r²SCAN single point with band energies (4 atoms, 243 k-points, bands at 4 k-points): 6 s on 4 vCPUs (AMD EPYC).", "Our DFT code, r²SCAN DFPT Γ-point phonons, permittivity and Born charges with their ground state (4 atoms, 196 k-points, further k-points of its own for the field's response): 20 s on 4 vCPUs (AMD EPYC).", "pydefect, finite-size charge corrections, 20 runs: 2 to 4 s each on 4 vCPUs (AMD EPYC), summing to 58 s.", "Its runs, timed or not, include those on the perfect crystal, and any on an element, but not those behind its hull of competing phases."]}}